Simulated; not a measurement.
{"formula": "Rh2PdIn3", "space_group": "P-3m1", "property": "relaxed structure and formation energy", "method": {"name": "r²SCAN", "program": "dft", "known_error": "On alloys and other crystals with few anions or none in our tests, it missed measured formation enthalpies by 0.05 eV per atom and volumes by 1.5% on average. Its competing phases and elements may have used any of our builds. Put on one zero, their energies agreed within 0.13 meV per atom in nine of ten, but about one magnetic run in fifty ended in another state."}, "notes": ["A learned potential took the relaxation's first steps, and DFT finished it. No distortion of lower symmetry was looked for, except any that an order of spins or orbitals brings, so the crystal may be unstable against one.", "The hull is built from a list of measured and predicted phases of these elements, in the same method. Most of those were relaxed by a learned potential and then loosely by DFT, which in a few left the potential's cell as it was.", "In our tests the cohesive energies of 22 transition metals missed by 0.4 eV per atom on average, and a compound carries its elements' errors in proportion.", "The states at the Fermi level are averaged over about 0.1 eV.", "A label such as Rh1 counts that element's sites, in the structure's order.", "The formation energy is relative to fcc Rh, fcc Pd (ferromagnetic in r²SCAN, unlike the real metal; the moments lower that metal by about 10 meV per Pd atom) and tetragonal In."], "values": {"formation_energy_eV_per_atom": -0.511, "energy_above_hull_meV_per_atom": 24, "cohesive_energy_eV_per_atom": 4.21, "band_gap_eV": 0.0, "states_at_fermi_level_per_eV_per_atom": 0.46, "unenhanced_sommerfeld_coefficient_mJ_per_K2_per_mol_of_atoms": 1.07, "density_g_per_cm3": 10.83, "volume_Å3_per_atom": 16.78, "magnetic_order": "none", "dimensions_of_bonding": 3, "is_polar": false, "nearest_neighbours_Å": {"Rh–In": 2.76, "Pd–In": 2.79}, "neighbours": {"Rh1": "8 In at 2.78 Å and 6 Rh at 3.21 Å", "Rh2": "8 In (6 at 2.79 and 2 at 2.82 Å) and 6 Pd at 3.25 Å", "Rh3": "8 In (1 at 2.76, 6 at 2.79 and 1 at 2.82 Å), 3 Rh at 3.21 Å and 3 Pd at 3.22 Å", "Pd": "8 In (4 at 2.79, 3 at 2.80 and 1 at 2.83 Å) and 6 Rh (3 at 3.22 and 3 at 3.25 Å)", "In1": "5 Rh (1 at 2.78, 3 at 2.79 and 1 at 2.82 Å), 3 Pd at 2.79 Å and 6 In (3 at 3.23 and 3 at 3.24 Å)", "In2": "4 Rh (3 at 2.79 and 1 at 2.82 Å), 4 Pd (3 at 2.80 and 1 at 2.83 Å) and 6 In (3 at 3.22 and 3 at 3.24 Å)", "In3": "7 Rh (1 at 2.76, 3 at 2.78 and 3 at 2.79 Å), 1 Pd at 2.79 Å and 6 In (3 at 3.20 and 3 at 3.23 Å)"}, "lowest_mixture_of_other_formulas": [{"formula": "RhIn", "space_group": "Pm-3m", "share_of_atoms": 0.667, "formation_energy_eV_per_atom": -0.515, "structure_is_from": "the Materials Project"}, {"formula": "Pd13In9", "space_group": "P-3m1", "share_of_atoms": 0.175, "formation_energy_eV_per_atom": -0.588, "structure_is_by_analogy": true}, {"formula": "Pd2In3", "space_group": "P-3m1", "share_of_atoms": 0.159, "formation_energy_eV_per_atom": -0.556, "structure_is_from": "the Materials Project"}], "energy_above_that_mixture_meV_per_atom": 24}, "structure": {"cell": {"a": 4.557, "c": 11.195}, "sites": [["Rh", "1a", 0, 0, 0], ["Rh", "1b", 0, 0, 0.5], ["Rh", "2d", "1/3", "2/3", 0.165], ["Pd", "2d", "1/3", "2/3", 0.6697], ["In", "2c", 0, 0, 0.2484], ["In", "2d", "1/3", "2/3", 0.417], ["In", "2d", "1/3", "2/3", 0.9186]], "relaxed_in": "r²SCAN", "before_relaxation": {"source": "a calculated one from the Alexandria database", "space_group": "P-3m1", "cell": {"a": 4.604, "c": 11.29}, "sites": [["Rh", "1a", 0, 0, 0], ["Rh", "1b", 0, 0, 0.5], ["Rh", "2d", "1/3", "2/3", 0.1651], ["Pd", "2d", "1/3", "2/3", 0.669], ["In", "2c", 0, 0, 0.2484], ["In", "2d", "1/3", "2/3", 0.417], ["In", "2d", "1/3", "2/3", 0.9181]]}}, "notes_on_the_results": {"notes": ["Another structure of this formula, one from Alexandria in space group P4/mmm, lies 14 meV per atom below the crystal. That structure has a formation energy of −0.525 eV per atom and 16.8 Å³ per atom, and is listed with 6 atoms in its primitive cell. On its own mesh of k-points, that structure's gap is zero in r²SCAN.", "No lower state came from starting with parallel or opposed spins."]}, "run_times": {"relaxation_and_ground_state": ["The learned potential PET-MAD, first guess at the structure, which DFT may not use (12 atoms): 18 s on 4 vCPUs (AMD EPYC).", "r²SCAN single point, 10 runs (12 atoms): from 14 s (243 k-points, light settings) to 31 s (605 k-points) on 4 vCPUs (Intel Xeon), summing to 3.6 min.", "r²SCAN single point, 2 runs (24 atoms, 128 k-points, spin-polarised, light settings): 30 to 38 s each on 16 vCPUs (Intel Xeon).", "r²SCAN relaxation, 2 runs (12 atoms, 4 steps): 5 s (243 k-points) and 7 s (605 k-points) on 16 vCPUs (AMD EPYC).", "r²SCAN single point with band energies (12 atoms, 243 k-points, bands at 139 k-points): 7 s on 16 vCPUs (AMD EPYC).", "Together these used 39 vCPU-minutes."]}}